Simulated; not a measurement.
{"formula": "AgGaO2", "space_group": "R3m", "property": "lattice thermal conductivity", "of": {"temperature_K": 300}, "method": {"name": "harmonic phonons by finite displacements in r²SCAN", "program": "Our DFT code for the forces and phonopy 4.13 for the interpolation, with our own scripts for the force constants and sums", "known_error": "In our tests of r²SCAN, 11 of 136 crystals with a measured structure had an imaginary mode, and in 7 crystals whose lowest mode was at 20i to 73i cm⁻¹, VASP's lay within 9 cm⁻¹ of it."}, "notes": ["The remaining notes are on the crystal's structure and ground state.", "r²SCAN puts Cu's and Ag's filled d levels too high, so such a compound's gap is typically 0.8 to 1.5 eV too narrow, and can close."], "caution": "Some of these results are doubtful; see the notes after them.", "structure": {"cell": {"a": 2.959, "c": 18.361}, "sites": [["Ag", "3a", 0, 0, 0], ["Ga", "3a", 0, 0, 0.162], ["O", "3a", 0, 0, 0.4366], ["O", "3a", 0, 0, 0.8821]], "relaxed_in": "r²SCAN", "starting_structure": "a calculated one from the Alexandria database"}, "values": {"conductivity_W_per_m_K": null}, "ground_state": {"method": "r²SCAN", "program": "our DFT code", "energy_above_hull_meV_per_atom": 81, "magnetic_order": "none"}, "notes_on_the_results": {"notes": ["No conductivity was calculated, since the Boltzmann equation needs every phonon to be real.", "There are imaginary modes at 2 of the 8 wavevectors that were calculated. The lowest calculated mode is 54i cm⁻¹ at Γ. It has 49% of its kinetic energy on Ag, 34% on Ga and 17% on O, and moves the atoms mostly perpendicular to c. So the crystal would distort at 0 K, unless zero-point motion prevents it. Heat can make such a structure stable, which harmonic phonons can't show.", "The remaining notes are on the crystal's structure and ground state.", "The crystal lies 81 meV per atom above another structure of this formula, one from the Materials Project in space group P6_3/mmc."]}, "run_times": {"this_property": ["Our DFT code, r²SCAN single point, 9 runs (4 atoms, 1,600 k-points): 29 to 65 s each on 4 vCPUs (Intel Xeon), summing to 6.8 min.", "Our DFT code, r²SCAN single point, 48 runs: from 9 s to 57 s (both of those: 8 atoms, 800 k-points) on 16 vCPUs, summing to 16 min.", "Our DFT code, r²SCAN DFPT permittivity and Born charges with their ground state (4 atoms, 432 k-points, further k-points of its own for the field's response): 30 s on 4 vCPUs (Intel Xeon).", "phonopy, phonon spectrum and thermal properties from given force constants (4 atoms): 2 s on 4 vCPUs (AMD EPYC).", "phonopy, phonon density of states from given force constants (4 atoms): 2 s on 4 vCPUs (AMD EPYC).", "Together these used 4.8 vCPU-hours."]}}